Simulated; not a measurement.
{"formula": "CuV2F12", "space_group": "P-1", "property": "Bader charges", "method": {"name": "r²SCAN+U+rVV10 (U = 3 eV on Cu and 1 eV on V), with Bader's analysis of the density", "program": "our DFT code", "known_error": "In our tests on over 100 crystals, our DFT code's and VASP's mean charges of an element differed by 0.01 e in the median, and by about 0.3 e at most, in perchlorates, where our DFT code's match a calculation with all the electrons."}, "notes": ["Sites are numbered by element in the order of the structure's list, and are given only where an element's atoms differ by 0.05 e or more.", "A Bader charge is not an oxidation state: in a salt it's usually smaller, and in an alloy it also counts how the atoms share the space.", "Our own script averages the atoms' charges, and gives any maximum of the density on a bond between two like atoms of a non-metal or metalloid to those atoms.", "The remaining notes are on the crystal's structure and ground state.", "In our tests on five chlorides and bromides, the gap in r²SCAN with a U was up to 1.5 eV too narrow. We have tested no fluoride, whose gap may be several eV too narrow.", "r²SCAN+U+rVV10 can choose the wrong magnetic order, or give one to a crystal that really has none."], "caution": "The crystal's structure or ground state is in some doubt; see the notes after the results.", "structure": {"cell": {"a": 4.825, "b": 5.138, "c": 8.444, "alpha": 75.36, "beta": 88.1, "gamma": 63.05}, "sites": [["Cu", "1a", 0, 0, 0], ["V", "2i", 0.2289, 0.5116, 0.732], ["F", "2i", 0.17, 0.2671, 0.2795], ["F", "2i", 0.1937, 0.2556, 0.9313], ["F", "2i", 0.2062, 0.2697, 0.6315], ["F", "2i", 0.2592, 0.7376, 0.8694], ["F", "2i", 0.2858, 0.7404, 0.5624], ["F", "2i", 0.3593, 0.715, 0.2118]], "relaxed_in": "r²SCAN+U+rVV10 (U = 3 eV on Cu and 1 eV on V)", "starting_structure": "a guess, made by putting other elements into another crystal's structure, and relaxing or resizing it with learned potentials"}, "values": {"mean_charges_e": {"Cu": 1.51, "V": 2.65, "F": -0.57}, "charges_of_unlike_sites_e": {"F1": -0.5, "F2": -0.67, "F3": -0.49, "F4": -0.65, "F5": -0.48, "F6": -0.6}, "mean_basin_volumes_Å3": {"Cu": 8.7, "V": 5.8, "F": 13.3}}, "ground_state": {"method": "r²SCAN+U+rVV10", "program": "our DFT code", "energy_above_hull_meV_per_atom": 0, "magnetic_order": "ferromagnetic", "kind_of_order_is_decided_in_this_method": false}, "notes_on_the_results": {"notes": ["The remaining notes are on the crystal's structure and ground state.", "The magnetic order is undecided, since the lowest states are too close to rank with confidence."]}, "run_times": {"this_property": ["Our DFT code, r²SCAN+U+rVV10 single point with Bader charges (15 atoms, 224 k-points, spin-polarised): 68 s on 16 vCPUs (AMD EPYC)."]}}